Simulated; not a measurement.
{"formula": "La4Cu3Ge", "space_group": "Pmm2", "property": "magnetic ground state among collinear orders", "method": {"name": "r²SCAN", "program": "dft", "known_error": "On metals with no moment on V to Ni or in an f shell in our tests, it told rightly whether a magnet has a net moment or is an antiferromagnet in 4 of 7, gave moments to 7 of 18 that have no magnetic order, and made weak magnets' moments several times too large. Its competing phases and elements may have used any of our builds. Put on one zero, their energies agreed within 0.13 meV per atom in nine of ten, but about one magnetic run in fifty ended in another state."}, "notes": ["The moments are spins alone, and a site's is that within a sphere whose radius is about 0.4 of its atom's shortest bond.", "A label such as La1 counts that element's sites, in the structure's order."], "caution": "Some of these results are doubtful; see the notes after them.", "structure": {"cell": {"a": 4.204, "b": 4.376, "c": 11.174}, "sites": [["La", "1a", 0, 0, 0], ["La", "1b", 0, 0.5, 0.2898], ["La", "1c", 0.5, 0, 0.5061], ["La", "1d", 0.5, 0.5, 0.7866], ["Cu", "1a", 0, 0, 0.7042], ["Cu", "1b", 0, 0.5, 0.5883], ["Cu", "1c", 0.5, 0, 0.207], ["Ge", "1d", 0.5, 0.5, 0.076]], "relaxed_in": "r²SCAN", "starting_structure": "a calculated one from the Alexandria database"}, "values": {"magnetic_order": "antiferromagnetic", "kind_of_order_is_decided_in_this_method": false, "net_moment_μB_per_formula_unit": 0.0, "site_moments_μB": {"La1": [0.14, -0.14], "La2": [0.15, -0.15], "La3": [0.11, -0.11], "La4": [0.15, -0.15]}, "list_of_orders": [{"order": "the ground state's order (spins opposed in all of the La2–La4 pairs at 5.97 Å and none at 6.04 Å)", "energy_meV_per_magnetic_atom": -5.0}, {"order": "parallel spins on La4 with La2 and La3 opposed", "energy_meV_per_magnetic_atom": -0.5}, {"order": "spins opposed in all of the La2–La4 pairs at 5.97 Å and all at 6.04 Å", "energy_meV_per_magnetic_atom": -0.4}, {"order": "parallel spins", "energy_meV_per_magnetic_atom": 0}]}, "ground_state": {"method": "r²SCAN", "program": "dft", "energy_above_hull_meV_per_atom": 58}, "notes_on_the_results": {"notes": ["By their coarse meshes of k-points, the list's energies can be several meV off.", "The magnetic order is undecided, since the lowest states are too close to rank with confidence. One of them has a net moment of 0.5 μB per formula unit, and the values are for another. Spins are opposed in all of the La3–La4 pairs at 3.82 Å and in none of the La1–La4 pairs at 3.86 Å. DFT often gives a metal weak moments that the real one lacks, so this one's may not be real.", "This is the lowest state found from ten collinear starts. The list's distances and energies, per La, are from rougher runs with fewer k-points, on the structure relaxed from parallel spins. With the two compared states relaxed and with the full k-points, this state lies 6.1 meV per La below the state that is the list's zero. The list leaves out the state without moments, which lies at +19.5."]}}